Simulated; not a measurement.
{"formula": "LiAsO2", "space_group": "P2_1/c", "property": "relaxed structure and formation energy", "method": {"name": "r²SCAN+rVV10", "program": "dft", "known_error": "On layered crystals in our tests, it missed measured formation enthalpies by 0.08 eV per atom and volumes by 1.9% on average. Its competing phases and elements may have used any of our builds. Put on one zero, their energies agreed within 0.13 meV per atom in nine of ten, but about one magnetic run in fifty ended in another state."}, "notes": ["The hull is built from a list of measured and predicted phases of these elements, in the same method. Most of those were relaxed by a learned potential and then loosely by DFT, which in a few left the potential's cell as it was.", "A label such as Li1 counts that element's sites, in the structure's order.", "The formation energy is relative to bcc Li, grey As and O₂ molecules.", "The gap in r²SCAN+rVV10 is typically 20 to 30% too narrow, by our tests."], "values": {"formation_energy_eV_per_atom": -1.77, "energy_above_hull_meV_per_atom": 3, "cohesive_energy_eV_per_atom": 4.36, "band_gap_eV": 4.13, "gap_is_direct": false, "least_direct_gap_eV": 4.25, "density_g_per_cm3": 3.6, "volume_Å3_per_atom": 13.14, "magnetic_order": "none", "dimensions_of_bonding": 2, "is_polar": false, "nearest_neighbours_Å": {"As–O": 1.71, "Li–O": 1.92}, "neighbours": {"Li1 and Li2": "4 O at 1.92 to 2.02 Å [LiO₄ tetrahedron, angles 101 to 121°]", "As1 and As2": "3 O at 1.71 to 1.85 Å [AsO₃ trigonal pyramid]", "O1 and O4": "2 As at 1.83 to 1.85 Å and 1 Li at 2.02 Å", "O2 and O3": "1 As at 1.71 Å and 3 Li at 1.92 to 1.96 Å"}, "shortest_distances_of_other_pairs_Å": {"Li–Li": 2.87}, "lowest_mixture_of_other_formulas": [{"formula": "Li3AsO4", "space_group": "Pmn2_1", "share_of_atoms": 0.667, "formation_energy_eV_per_atom": -2.118, "structure_is_from": "the Materials Project"}, {"formula": "As2O3", "space_group": "P2_1/c", "share_of_atoms": 0.278, "formation_energy_eV_per_atom": -1.299, "structure_is_from": "the Materials Project"}, {"formula": "As", "share_of_atoms": 0.056}], "energy_above_that_mixture_meV_per_atom": 3}, "structure": {"cell": {"a": 4.697, "b": 16.48, "c": 5.434, "beta": 89.84}, "sites": [["Li", "4e", 0.2568, 0.2082, 0.3513], ["Li", "4e", 0.2439, 0.7076, 0.4811], ["As", "4e", 0.2276, 0.5977, 1.0128], ["As", "4e", 0.2709, 0.0969, 0.8836], ["O", "4e", 0.1019, 0.6166, 0.6974], ["O", "4e", 0.1563, 0.6907, 0.1377], ["O", "4e", 0.3432, 0.1901, 0.008], ["O", "4e", 0.3989, 0.1168, 0.5675]], "relaxed_in": "r²SCAN+rVV10", "before_relaxation": {"source": "a guess, made by putting other elements into another crystal's structure, and relaxing or resizing it with learned potentials", "space_group": "P2_1/c", "cell": {"a": 4.739, "b": 17.714, "c": 5.482, "beta": 90.02}, "sites": [["Li", "4e", 0.2372, 0.2109, 0.3725], ["Li", "4e", 0.2624, 0.7111, 0.4576], ["As", "4e", 0.249, 0.6086, 0.9884], ["As", "4e", 0.2511, 0.1087, 0.9025], ["O", "4e", 0.1184, 0.6278, 0.6769], ["O", "4e", 0.173, 0.694, 0.1172], ["O", "4e", 0.3266, 0.1942, 0.0316], ["O", "4e", 0.3818, 0.1277, 0.5909]]}}, "notes_on_the_results": {"notes": ["DFT reaches this structure both by itself and after a learned potential has taken the relaxation's first steps. No distortion of lower symmetry was looked for, except any that an order of spins or orbitals brings, so the crystal may be unstable against one.", "Through its 4 O, each Li shares corners with 6 Li (Li–O–Li 95 to 105°) and 5 As. Through its 3 O, each As shares corners with 5 Li and 2 As (As–O–As 120°).", "The strongest bonds, judged by their lengths, form layers, and the shortest contact between those is As–O at 3.64 Å.", "Another structure of this formula, one from our own calculations in space group P2_1, lies 1 meV per atom above the crystal, which counts as a tie, and has nearly the same volume.", "The relaxed crystal is itself among the listed phases, one built by analogy with a form of LiSbO₂.", "No moments survive from a start with parallel spins.", "The band gap is indirect, from Γ to a point near k = (0.4, 0, 0.44). The least direct gap lies at a point near k = (0.37, 0.08, 0.47). Here k is in the reciprocal axes of the conventional cell."]}, "run_times": {"relaxation_and_ground_state": ["The learned potential PET-MAD, first guess at the structure, which DFT may not use (32 atoms): 17 s on 4 vCPUs (AMD EPYC).", "r²SCAN+rVV10 single point, 2 runs (32 atoms, 20 k-points, spin-polarised): 13 to 19 s each on 16 vCPUs (Intel Xeon).", "r²SCAN+rVV10 relaxation, 4 runs (32 atoms): from 15 s (16 k-points, 7 steps) to 28 s (20 k-points, 10 steps) on 16 vCPUs, summing to 83 s.", "r²SCAN+rVV10 single point with band energies, 2 runs (32 atoms, 24 k-points): 16 s (bands at 17 k-points) and 30 s (bands at 64 k-points) on 16 vCPUs (Intel Xeon).", "Together these used 44 vCPU-minutes."]}}